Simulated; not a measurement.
{"formula": "Nb3Au", "space_group": "Pm-3n", "property": "relaxed structure and ground state", "method": {"name": "LDA", "program": "dft", "in_general": "The crystal is relaxed with density functional theory in a plane-wave PAW code, using LDA, the local density approximation, with spin. DFT starts from a learned potential's guess (PET-MAD or PET-OMat) where that lies near the starting structure, and from the starting structure too where the guess goes far. A few collinear magnetic orders are tried wherever a moment survives, and the relaxation keeps the starting symmetry unless such an order lowers it. All this is at 0 K, for perfectly ordered crystals, without zero-point energy, spin–orbit coupling, a Hubbard U or long-range dispersion forces.", "caveats": ["Its PAW files were made for PBE, and in tests two programs' LDA formation energies typically differed by 0.01 eV per atom, and by 0.02 in oxides."]}, "values": {"volume_Å3_per_atom": 16.96, "density_g_per_cm3": 11.64, "formation_energy_eV_per_atom": -0.143, "band_gap_eV": 0.0, "magnetic_order": "none"}, "structure": {"cell": {"a": 5.139}, "sites": [["Nb", "6c", 0.25, 0, 0.5], ["Au", "2a", 0, 0, 0]], "relaxed_in": "LDA", "starting_structure": "a measured one from the Crystallography Open Database", "before_relaxation": {"space_group": "Pm-3n", "cell": {"a": 5.208}, "sites": [["Nb", "6c", 0.25, 0, 0.5], ["Au", "2a", 0, 0, 0]]}}, "measured": ["Measured at an unlisted temperature: a = 5.208 Å (Flükiger et al., Physics Letters A, 1969; COD 1510254). The relaxed volume is 3.9% smaller."], "notes_on_the_results": {"notes": ["Relaxed Nb₃Au: space group Pm-3n, 8 atoms in the primitive cell, 16.96 Å³ per atom, 11.64 g/cm³", "Neighbours: Nb has 10 Nb (2 at 2.57 and 8 at 3.15 Å) and 4 Au at 2.87 Å. Au has 12 Nb at 2.87 Å [icosahedron].", "Formation energy: −0.143 eV per atom, from bcc Nb (space group Im-3m) and fcc Au (space group Fm-3m).", "Magnetism: no moments. No lower state came from starting with parallel or opposed spins.", "Band gap (LDA): none, so it is a metal. The density of states at the Fermi level, averaged over about 0.1 eV, is 1.54 per eV per atom."]}, "run_times": {"this_calculation": ["LDA single point, 11 runs: from 4 s (8 atoms, 256 k-points, spin-polarised, light settings) to 38 s (16 atoms, 128 k-points, spin-polarised, light settings) on 4 vCPUs, summing to 2.0 min.", "LDA relaxation (8 atoms, 7×7×7 k-mesh, 5 steps): 8 s on 4 vCPUs (Intel Xeon).", "LDA single point with band energies (8 atoms, 500 k-points, bands at 78 k-points): 14 s on 4 vCPUs (Intel Xeon).", "Together these used 9.4 vCPU-minutes."]}}